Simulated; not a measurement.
{"formula": "K2CoO3", "space_group": "Cmcm", "property": "electric field gradients and quadrupole couplings", "method": {"name": "r²SCAN+U (U = 2.3 eV on Co)", "program": "dft", "known_error": "In our tests on 74 crystals, none a known magnet or with a U, 83 quadrupole couplings lay typically 10% from the measured ones, but small ones can be far off, and in four salts with nearly degenerate d orbitals Fe's Mössbauer splittings were mostly 1.6 to 3 times too large."}, "notes": ["The gradients are for atoms at rest. Vzz is the tensor's principal value of largest size. A coupling is the size of eQVzz/h, for the isotope's tabulated quadrupole moment Q (Stone, IAEA, INDC(NDS)-0833, 2021). A site's number counts its element's sites in the structure's order.", "The gradients are those of the magnetic state, whose order, uneven filling of the orbitals or slight distortion can give a site a gradient or an asymmetry that the structure's symmetry forbids. Where it makes a site's atoms differ, the largest is given. An NQR line leaves out the hyperfine field of that order, which would split it.", "The remaining notes are on the crystal's structure and ground state.", "In our tests on oxides, the gap in r²SCAN with a U missed measured ones by 0.5 eV on average, and was about as often too wide as too narrow.", "r²SCAN+U can choose the wrong magnetic order, or give one to a crystal that really has none."], "caution": "The crystal's structure or ground state is in some doubt; see the notes after the results.", "structure": {"cell": {"a": 9.719, "b": 6.975, "c": 5.293}, "sites": [["K", "8g", 0.1607, 0.1539, 0.25], ["Co", "4c", 0, 0.5765, 0.25], ["O", "4c", 0, 0.8314, 0.25], ["O", "8e", 0.375, 0, 0]], "relaxed_in": "r²SCAN+U (U = 2.3 eV on Co)", "starting_structure": "a calculated one from the Alexandria database"}, "values": {"sites": {"K": {"Vzz_1e21_V_per_m2": -2.12, "asymmetry": 0.1, "isotope": "39K", "quadrupole_coupling_size_MHz": 3.08, "highest_NQR_line_MHz": 1.55}, "Co": {"Vzz_1e21_V_per_m2": 7.16, "asymmetry": 0.16, "Vzz_axis": "along b (towards a neighbouring O)", "isotope": "59Co", "quadrupole_coupling_size_MHz": 72.7, "highest_NQR_line_MHz": 15.5}, "O1": {"Vzz_1e21_V_per_m2": 2.91, "asymmetry": 0.32, "isotope": "17O", "quadrupole_coupling_size_MHz": 1.8, "highest_NQR_line_MHz": 0.53}, "O2": {"Vzz_1e21_V_per_m2": -7.01, "asymmetry": 0.41, "isotope": "17O", "quadrupole_coupling_size_MHz": 4.34, "highest_NQR_line_MHz": 1.26}}}, "ground_state": {"method": "r²SCAN+U", "program": "dft", "energy_above_hull_meV_per_atom": 33, "magnetic_order": "antiferromagnetic"}, "notes_on_the_results": {"notes": ["By Löwdin's projections, Co's d orbitals hold 7.03 electrons, and dxy + dx²−y² − (dxz + dyz)/2 − dz² is +0.24, with z along the axis of Vzz. These counts move charge from anions to cations, so they compare only between sites with like neighbours, and to about 0.03 electron. A positive imbalance makes Vzz more positive, but uneven p orbitals, which aren't counted, often outweigh it.", "The remaining notes are on the crystal's structure and ground state.", "The crystal lies 33 meV per atom above another structure of this formula, one from Alexandria in space group Cmce.", "The electrons with a U may settle in several states, and this is the lowest that a search found in this cell."]}, "run_times": {"this_property": ["r²SCAN+U single point with electric field gradients (12 atoms, 240 k-points, spin-polarised): 27 s on 16 vCPUs (Intel Xeon).", "r²SCAN+U single point (12 atoms, 240 k-points, spin-polarised): 32 s on 16 vCPUs (Intel Xeon).", "Together these used 16 vCPU-minutes."]}}